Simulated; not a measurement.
{"formula": "Ba4SrSb3O12", "space_group": "Im-3m", "property": "relaxed structure and formation energy", "method": {"name": "r²SCAN", "program": "dft", "known_error": "On oxides and halides in our tests, it missed measured formation enthalpies by 0.07 eV per atom and volumes by 1% on average. Its competing phases and elements may have used any of our builds. Put on one zero, their energies agreed within 0.13 meV per atom in nine of ten, but about one magnetic run in fifty ended in another state."}, "notes": ["A learned potential took the relaxation's first steps, and DFT finished it. No distortion of lower symmetry was looked for, except any that an order of spins or orbitals brings, so the crystal may be unstable against one.", "The values with spin–orbit coupling rest on a further run, with no atom moved. All the others leave it out.", "The hull is built from a list of measured and predicted phases of these elements, in the same method. Most of those were relaxed by a learned potential and then loosely by DFT, which in a few left the potential's cell as it was.", "The states at the Fermi level are averaged over about 0.1 eV.", "A label such as O1 counts that element's sites, in the structure's order.", "The formation energy is relative to bcc Ba, fcc Sr (ferromagnetic in r²SCAN, unlike the real metal; the moments lower that metal by about 8 meV per Sr atom), rhombohedral Sb and O₂ molecules.", "Our list of phases has no other structure of this formula, so none was compared."], "caution": "Some of these results are doubtful; see the notes after them.", "structure": {"cell": {"a": 8.497}, "sites": [["Ba", "8c", 0.25, 0.25, 0.25], ["Sr", "2a", 0, 0, 0], ["Sb", "6b", 0, 0.5, 0.5], ["O", "12d", 0.25, 0, 0.5], ["O", "12e", 0.2731, 0, 0]], "relaxed_in": "r²SCAN", "before_relaxation": {"source": "a calculated one from the Alexandria database", "space_group": "Im-3m", "cell": {"a": 8.595}, "sites": [["Ba", "8c", 0.25, 0.25, 0.25], ["Sr", "2a", 0, 0, 0], ["Sb", "6b", 0, 0.5, 0.5], ["O", "12d", 0.25, 0, 0.5], ["O", "12e", 0.2725, 0, 0]]}}, "values": {"formation_energy_eV_per_atom": -2.406, "energy_above_hull_meV_per_atom": 66, "cohesive_energy_eV_per_atom": 4.99, "band_gap_eV": 0.0, "states_at_fermi_level_per_eV_per_atom": 0.11, "unenhanced_sommerfeld_coefficient_mJ_per_K2_per_mol_of_atoms": 0.27, "density_g_per_cm3": 6.46, "volume_Å3_per_atom": 15.34, "magnetic_order": "none", "formation_energy_with_spin_orbit_eV_per_atom": -2.399, "band_gap_with_spin_orbit_eV": 0.0, "states_at_fermi_level_with_spin_orbit_per_eV_per_atom": 0.11, "dimensions_of_bonding": 3, "is_polar": false, "nearest_neighbours_Å": {"Sb–O": 1.93, "Sr–O": 2.32, "Ba–O": 3.0}, "neighbours": {"Ba": "12 O (6 at 3.00 and 6 at 3.01 Å) [BaO₁₂ cuboctahedron]", "Sr": "6 O at 2.32 Å [SrO₆ octahedron]", "Sb": "6 O (2 at 1.93 and 4 at 2.12 Å)", "O1": "2 Sb at 2.12 Å (180° apart) and 4 Ba at 3.00 Å", "O2": "1 Sb at 1.93 Å, 1 Sr at 2.32 Å and 4 Ba at 3.01 Å"}, "shortest_distances_of_other_pairs_Å": {"Ba–Sr": 3.68, "Ba–Sb": 3.68}, "lowest_mixture_of_other_formulas": [{"formula": "Ba3SrSb2O9", "space_group": "P-1", "share_of_atoms": 0.75, "formation_energy_eV_per_atom": -2.54, "structure_is_from": "the Materials Project"}, {"formula": "Ba2Sb2O5", "space_group": "Pnma", "share_of_atoms": 0.113, "formation_energy_eV_per_atom": -2.276, "structure_is_from": "the Materials Project"}, {"formula": "BaSb2O6", "space_group": "P-31m", "share_of_atoms": 0.075, "formation_energy_eV_per_atom": -2.075, "structure_is_from": "the Materials Project"}, {"formula": "Ba4Sb2O9", "space_group": "P6_3/m", "share_of_atoms": 0.062, "formation_energy_eV_per_atom": -2.485, "structure_is_by_analogy": true}], "energy_above_that_mixture_meV_per_atom": 66}, "notes_on_the_results": {"notes": ["Through its 12 O, Ba shares faces with 6 Ba, 2 Sr and 6 Sb, and corners with 12 Ba. Through its 6 O, Sr shares faces with 8 Ba, and corners with 6 Sb. Through its 6 O, Sb shares faces with 8 Ba, and corners with 2 Sr and 4 Sb (Sb–O–Sb 180°).", "No moments survive from a start with parallel spins.", "Its Fermi level lies about 1.2 eV above a gap of about 2.2 eV, with 1 electron between them for every 20 atoms.", "By the formula's charges, its Sb has a partly filled s shell, so in the real crystal those ions may split into two valences and open a gap. In our tests BaBiO₃, SrBiO₃ and BiO₂ were metals with one Bi site, but had gaps in lower forms with two."]}, "run_times": {"relaxation_and_ground_state": ["The learned potential PET-MAD, first guess at the structure, which DFT may not use (20 atoms): 14 s on 4 vCPUs (Intel Xeon).", "r²SCAN single point, 4 runs (20 atoms): from 9 s (4×4×4 k-mesh, light settings) to 17 s (32 k-points, spin-polarised) on 4 vCPUs, summing to 55 s.", "r²SCAN relaxation (20 atoms, 5×5×5 k-mesh, 5 steps): 8 s on 16 vCPUs (AMD EPYC).", "r²SCAN single point with band energies (20 atoms, 6×6×6 k-mesh, bands at 47 k-points): 8 s on 16 vCPUs (AMD EPYC).", "r²SCAN single point with density of states (20 atoms, 4×4×4 k-mesh, 8×8×8 k-mesh for the density of states): 20 s on 4 vCPUs (AMD EPYC).", "r²SCAN+SOC single point with density of states (20 atoms, 4×4×4 k-mesh, 8×8×8 k-mesh for the density of states): 18 s on 16 vCPUs (AMD EPYC).", "Together these used 15 vCPU-minutes."]}}